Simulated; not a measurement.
{"material": "amorphous Ta₆₁La₂₅Si₁₄ oxide", "family": "optical oxide films and glasses", "design": {"base": "Ta", "second": "Si", "second_percent": 14, "third": "La", "third_percent": 25, "fourth": null, "fourth_percent": 0}, "nominal_atomic_percent": {"La": 7.86, "O": 68.55, "Si": 4.4, "Ta": 19.18}, "method": "One cell of this glass, which learned potentials quenched from the melt and DFT then relaxed. One cell's values scatter about the glass's. Springs kept the hot anions from pairing. So fast a quench leaves more disorder than a real glass has, and the composition may really crystallise or unmix. VASP then calculated the cells in r²SCAN+rVV10 at one k-point, without spin. A cell counts as relaxed if no force is over 0.15 eV/Å. A learned potential proposes how the ions follow a strain or a field, and directions in which it slides are pinned. That can leave one cell's modulus a fifth too high. The moduli are Voigt's averages, an upper bound. Neighbours are counted within 1.32 times the cation's usual distance to its three nearest anions, and their means are over the cations. The mean bond length averages each kind of bond's median. The formation energy is from the elements' crystals and molecules, whose runs had their own cutoff and k-meshes, with no correction. The electrons' responses are plain r²SCAN's. The spectrum is of independent electrons on a finer mesh, with the empty bands raised by HSE06's shift. Tauc's line is fitted where α is 30,000 to 200,000 per cm, and no gap is given where it ends well below the cells' lowest transitions. The index is at 633 nm, from ε∞ in a finite field, with that spectrum's dispersion.", "check_against_measurements": {"summary": "Against measurements on dense films and bulk glasses of oxides and oxynitrides, this method's mean error, and its root-mean-square error in a change, were: density 1% low and 5% (45 cases); Young's modulus 18% low and 21% (29 cases); index 1% high and 3% (34 cases); dielectric constant κ 3% low and 37% (76 cases); Tauc gap 13% low and 23% (31 cases, and 1 with no value). Over amorphous materials of all sorts, they were 1% high and 2% for 50 bond lengths, and 1% high and 13% for 53 coordination numbers. No formation energy or thermal conductivity was compared.", "properties": {"density": {"bar": "met", "least_change_taken_as_resolved": "12%"}, "Young's modulus": {"bar": "missed, with an error in a change of 21% (23% among films), against a bar of 11% and 64% for predicting no change", "least_change_taken_as_resolved": "26%"}, "refractive index": {"bar": "missed, with an error in a change of 4.1% among films, against a bar of 3.5% and 19% for predicting no change", "least_change_taken_as_resolved": "7%"}, "dielectric constant κ": {"bar": "missed, with an error in a change of 37% (45% among films), against a bar of 15% and 90% for predicting no change", "least_change_taken_as_resolved": "57%"}, "Tauc gap": {"bar": "missed, with an error in a change of 23%, against a bar of 9% and 39% for predicting no change", "least_change_taken_as_resolved": "26%"}, "mean bond length": {"bar": "missed, with an error in a change of 2.7% among films, against a bar of 2% and 22% for predicting no change", "least_change_taken_as_resolved": "4%"}, "mean coordination number": {"bar": "missed, with an error in a change of 13% (15% among films), against a bar of 10% and 69% for predicting no change", "least_change_taken_as_resolved": "17%"}}}, "atoms_in_the_cell": {"La": 8, "O": 70, "Si": 4, "Ta": 20}, "density_g_per_cm3": 7.374, "youngs_modulus_gpa": 100.945, "mean_coordination": 6.094, "mean_bond_length_angstrom": 2.113, "formation_energy_ev_per_atom": -3.249, "static_dielectric_constant": 21.608, "refractive_index": 2.104, "tauc_gap_ev": 4.794, "bulk_modulus_gpa": 88.981, "shear_modulus_gpa": 38.502, "electronic_dielectric_constant": 4.266, "hse06_gap_between_levels_at_gamma_ev": 4.739, "failures": [], "structure_from_the_learned_potential": {"cubic_cell_side_angstrom": 11.13, "positions_angstrom": {"La": [[4.092, 9.62, 3.406], [5.657, 3.305, 8.317], [8.554, 11.041, 6.153], [4.21, 11.095, 10.329], [10.424, 9.259, 9.994], [9.449, 3.743, 0.691], [4.134, 5.471, 5.548], [10.43, 4.178, 4.614]], "O": [[10.014, 6.124, 6.342], [10.025, 10.957, 4.167], [10.807, 0.107, 1.605], [5.966, 8.878, 2.264], [7.935, 4.68, 4.469], [1.569, 2.024, 8.187], [9.832, 8.6, 3.208], [6.507, 10.013, 10.829], [1.558, 4.896, 3.34], [7.984, 6.898, 2.898], [1.302, 4.087, 0.873], [10.788, 3.718, 9.803], [4.146, 6.058, 7.96], [4.47, 3.067, 1.704], [7.284, 4.405, 0.891], [10.397, 2.683, 2.602], [3.357, 3.455, 6.857], [9.901, 5.297, 2.635], [4.066, 10.072, 8.121], [0.616, 7.829, 5.184], [1.761, 6.777, 10.81], [8.532, 8.342, 0.947], [4.535, 1.109, 3.516], [4.741, 1.299, 7.189], [5.885, 0.994, 1.031], [1.249, 9.349, 0.316], [2.198, 7.931, 7.552], [6.743, 1.032, 5.382], [7.361, 9.123, 4.663], [2.1, 1.252, 5.79], [4.169, 10.82, 5.499], [10.947, 3.55, 7.014], [0.248, 10.29, 6.035], [0.856, 10.476, 8.716], [1.592, 9.994, 3.288], [4.771, 8.108, 6.444], [0.785, 5.608, 8.447], [10.343, 6.193, 0.198], [5.96, 6.787, 0.337], [8.871, 4.972, 8.582], [3.216, 7.206, 4.074], [3.146, 7.972, 1.525], [8.546, 1.581, 1.049], [2.415, 4.147, 9.497], [6.384, 10.088, 6.945], [7.986, 10.846, 2.599], [0.616, 7.299, 2.305], [3.483, 5.295, 1.686], [6.284, 6.774, 4.855], [3.285, 3.294, 4.193], [10.104, 1.166, 7.603], [9.032, 2.106, 4.615], [8.784, 10.837, 9.965], [1.675, 5.34, 6.176], [10.628, 7.789, 8.167], [6.095, 1.275, 9.526], [8.419, 7.664, 9.57], [5.55, 3.453, 5.686], [1.93, 1.778, 2.289], [8.469, 8.573, 6.938], [7.121, 6.496, 7.198], [3.442, 10.618, 1.416], [3.463, 8.602, 10.091], [8.412, 2.39, 9.716], [5.154, 4.242, 10.351], [7.993, 2.979, 6.994], [6.68, 2.528, 3.081], [5.785, 5.271, 2.927], [5.836, 8.066, 9.029], [2.033, 0.845, 10.831]], "Si": [[7.046, 5.85, 3.737], [4.909, 10.787, 6.948], [5.414, 1.835, 2.326], [2.399, 8.208, 0.1]], "Ta": [[4.009, 7.878, 8.238], [5.559, 4.967, 0.879], [1.689, 3.878, 7.712], [6.892, 8.173, 10.57], [6.712, 8.156, 6.232], [2.337, 6.559, 2.617], [0.741, 6.925, 6.899], [0.141, 9.439, 4.272], [7.709, 9.028, 2.746], [0.998, 5.037, 10.394], [0.747, 0.518, 7.355], [9.544, 1.012, 2.685], [2.616, 3.525, 2.365], [1.654, 0.116, 1.293], [9.415, 3.139, 8.262], [9.893, 6.961, 1.887], [7.194, 2.748, 4.907], [8.918, 6.729, 7.802], [3.809, 1.799, 5.415], [7.484, 0.773, 10.733]]}}, "structure_relaxed_by_dft": {"cubic_cell_side_angstrom": 11.032, "positions_angstrom": {"La": [[4.221, 9.522, 3.288], [5.645, 3.407, 8.233], [8.53, 10.933, 6.322], [4.051, 0.142, 10.156], [10.302, 9.19, 9.944], [9.417, 3.648, 0.699], [4.084, 5.439, 5.507], [10.413, 4.16, 4.607]], "O": [[9.888, 6.035, 6.309], [9.745, 10.752, 4.272], [10.712, 0.009, 1.882], [6.097, 8.765, 1.646], [7.944, 4.575, 4.393], [1.677, 2.011, 8.177], [9.672, 8.517, 3.165], [6.378, 10.057, 10.475], [1.576, 4.895, 3.347], [7.894, 6.794, 2.818], [1.255, 4.045, 0.903], [10.711, 3.673, 9.694], [3.984, 5.984, 7.909], [4.449, 3.003, 1.693], [7.206, 4.142, 0.814], [10.327, 2.64, 2.606], [3.391, 3.446, 6.818], [9.862, 5.233, 2.589], [4.015, 9.993, 8.026], [0.552, 7.772, 5.101], [1.802, 6.751, 10.781], [8.555, 8.283, 0.86], [4.563, 1.086, 3.484], [4.741, 1.289, 7.111], [5.881, 0.974, 1.001], [1.168, 9.283, 0.43], [2.097, 7.922, 7.496], [6.756, 0.946, 5.367], [6.706, 8.99, 4.341], [2.105, 1.271, 5.738], [4.163, 10.694, 5.412], [10.931, 3.504, 6.963], [0.311, 10.241, 5.98], [0.941, 10.359, 8.669], [1.681, 9.926, 3.345], [4.668, 7.989, 6.401], [0.782, 5.611, 8.413], [10.289, 6.135, 0.141], [5.981, 6.581, 0.31], [8.759, 4.954, 8.532], [3.276, 7.199, 4.036], [3.189, 7.964, 1.532], [8.553, 1.466, 1.026], [2.413, 4.13, 9.477], [6.343, 9.933, 6.91], [7.832, 10.751, 2.603], [0.627, 7.288, 2.305], [3.468, 5.259, 1.652], [6.243, 6.548, 4.831], [3.305, 3.299, 4.167], [10.093, 1.186, 7.631], [9.062, 2.056, 4.636], [8.714, 10.766, 9.764], [1.636, 5.31, 6.126], [10.447, 7.774, 8.077], [5.999, 1.419, 9.426], [8.222, 7.723, 9.424], [5.524, 3.386, 5.587], [1.915, 1.759, 2.402], [8.398, 8.441, 6.544], [6.943, 6.474, 7.197], [3.434, 10.572, 1.36], [3.329, 8.69, 9.997], [8.359, 2.38, 9.628], [4.99, 4.132, 10.239], [7.974, 2.959, 6.909], [6.755, 2.428, 3.071], [5.75, 5.114, 2.873], [5.631, 7.914, 9.113], [1.837, 0.901, 10.828]], "Si": [[7.009, 5.703, 3.667], [4.889, 10.684, 6.865], [5.451, 1.812, 2.308], [2.37, 8.221, 0.149]], "Ta": [[3.908, 7.828, 8.211], [5.516, 4.826, 0.847], [1.741, 3.88, 7.685], [6.748, 8.18, 10.614], [6.567, 8.056, 6.075], [2.359, 6.536, 2.601], [0.668, 6.887, 6.829], [0.134, 9.403, 4.226], [7.656, 8.927, 2.657], [0.99, 5.055, 10.338], [0.84, 0.525, 7.33], [9.377, 1.018, 2.79], [2.6, 3.5, 2.356], [1.611, 0.115, 1.398], [9.408, 3.126, 8.223], [9.83, 6.898, 1.855], [7.206, 2.686, 4.944], [8.748, 6.699, 7.766], [3.831, 1.78, 5.344], [7.395, 0.8, 10.582]]}}, "run_times": ["melt and quench on the learned potential PET-MAD-S 1.6 (with VASP's single points, to correct its pressure), 6 runs (98 to 102 atoms): 7,527 to 11,047 s each on 4 vCPUs (AMD EPYC).", "r²SCAN+rVV10 relaxation in VASP, 6 runs (98 to 102 atoms): 656 to 4,308 s each on 16 vCPUs (AMD EPYC, Intel Xeon).", "r²SCAN response to a field in VASP, 4 runs (98 to 102 atoms): 2,960 to 3,871 s each on 16 vCPUs (AMD EPYC, Intel Xeon).", "r²SCAN+rVV10 force constants in VASP, 4 runs (98 to 102 atoms): 723 to 1,623 s each on 16 vCPUs (AMD EPYC, Intel Xeon).", "r²SCAN+rVV10 elastic constants in VASP, 6 runs (98 to 102 atoms): 1,771 to 2,412 s each on 16 vCPUs (AMD EPYC, Intel Xeon).", "HSE06 levels in VASP, 4 runs (98 to 102 atoms): 397 to 504 s each on 16 vCPUs (AMD EPYC, Intel Xeon).", "r²SCAN optical spectrum in VASP, 4 runs (98 to 102 atoms): 1,257 to 1,743 s each on 16 vCPUs (AMD EPYC, Intel Xeon)."]}